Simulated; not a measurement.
{"material": "P4/mmm MnPt(101) on P4₂/mnm IrO₂(101)", "family": "joints between two conductors", "design": {"substrate": "IrO2", "film": "MnPt", "fit": 1}, "method": "One abrupt interface between two stoichiometric slabs in vacuum, at 0 K, with the film strained to the substrate. Indices are on the axes of each space group's standard setting. Each crystal was relaxed beforehand in r²SCAN+rVV10 in VASP. The learned potential PET-MAD ranked its faces and endings, and with D3 chose the arrangement, and but for magnetic metals and some other magnets set the film's thinning and inner displacements and each slab's far face, which DFT holds as they are. r²SCAN+rVV10 in our DFT code (PAW, 480 eV, dipole correction) relaxed up to 6 Å on each side of the interface, and the same atoms of each slab alone, for up to three pairs of endings. The values are those of the pair with the highest work of separation less the cost of its two cuts, which is the potential's less what the bare slabs gain in DFT.", "check_against_measurements": {"summary": "The works were compared with published values for 30 pairs. The 6 pairs of solid elements, whose values rest on estimated surface energies, were 0.27 J/m² off (root mean square), but the 24 of a metal on a carbide, nitride or boride, mostly measured as liquid drops and then raised by 28% (the median by which the solid metals' calculated surface energies exceed their liquids' measured surface tensions), were 1.3 J/m² too high on average, and their differences hardly beat predicting none (1.15 against 1.26 J/m²). The work functions of 41 faces, nearly all of elements, were 0.31 eV off, and 0.11 eV too low on average. Works between other compounds, and the distance, are unchecked. About a fifth of the library was added after this comparison: most of its magnets, ordered alloys and semimetals, every crystal of over 24 atoms, and those with Pr, Nd or a noble gas.", "properties": {"work of separation": {"bar": "missed, with an error in a change of 1.18 J/m², against a bar of 0.45 and 1.44 for predicting no change", "least_change_taken_as_resolved": "1.45 J/m²"}, "contact potential": {"bar": "missed, with an error in a change of 0.41 eV, against a bar of 0.30 and 0.82 for predicting no change", "least_change_taken_as_resolved": "0.45 eV"}}}, "warnings": ["r²SCAN often makes a magnetic metal's moments too large, as it may MnPt's.", "Nothing tests how far the two crystals would react in time, or whether this interface could be grown. Other faces, endings or oxygen contents can give very different values."], "substrate": {"formula": "IrO2", "space_group": "P4_2/mnm", "lattice_lengths_A": [4.47, 4.47, 3.159], "face": "(101)", "cells_in_the_ending": 1, "outer_planes_before_relaxing": "O₂, Ir₂ at 0.8 Å, O₂ at 1.6 Å, O₂ at 2.6 Å", "on_the_relaxed_bare_face": "each element's outermost atom lies at a depth of 0.0 Å for O and 0.8 Å for Ir", "bare_work_function_eV": 5.38}, "film": {"formula": "MnPt", "space_group": "P4/mmm", "lattice_lengths_A": [2.826, 2.826, 3.649], "face": "(101)", "cells_in_the_ending": 1, "outer_planes_before_relaxing": "Mn₂Pt₂, Mn₂Pt₂ at 2.2 Å", "on_the_relaxed_bare_face": "each element's outermost atom lies at a depth of 0.0 Å for Mn and 0.2 Å for Pt", "note": "The lattice lengths are the unstrained crystal's, and the bare levels the strained film's.", "bare_work_function_eV": 5.1}, "fit": "2 cells of MnPt(101) on 2 of IrO₂(101), with [010] along [10-1], in 48.9 Å² and 108 atoms; the film is strained by −3.1% and −3.1% in the plane and +3.5% along its normal", "values": {"work_of_separation_J_per_m2": 3.15, "shortest_distance_across_A": 1.84, "contact_potential_eV": -0.28}, "standard_errors": {}, "definitions": {"work_of_separation_J_per_m2": "The energy to part the interface into two relaxed slabs, with the film still strained.", "shortest_distance_across_A": "The shortest distance between an atom of the substrate and one of the film.", "contact_potential_eV": "The film's work function less the substrate's, on the bare faces that join."}, "search": ["the learned potential PET-MAD, with D3's dispersion, relaxed 32 placings, and has a work of separation of 4.67 J/m² for this one", "IrO₂ ends, before relaxing and in one cell of its face, in O₂, Ir₂ at 0.8 Å, O₂ at 1.6 Å, O₂ at 2.6 Å", "MnPt ends, before relaxing and in one cell of its face, in Mn₂Pt₂, Mn₂Pt₂ at 2.2 Å", "MnPt's (101) is (111) on the fcc-like axes that are often used for it", "the potential has no spin, and was given V in place of Mn", "in the search, magnetic MnPt kept its bulk's structure throughout"], "other_endings": [], "bonding": "shortest distance across 1.84 Å (Mn–O, the film's atom first); contacts within 1.17 times their covalent radii and 0.7 Å of both atoms' shortest: Mn–O 8.2 per nm² at 1.84–1.85 Å, Pt–Ir 8.2 per nm² at 2.74 Å", "magnetism": ["bulk MnPt is antiferromagnetic, with 4.0 µB on Mn, which came lowest from 6 collinear starts in VASP's r²SCAN before it was relaxed, by 72 meV for each magnetic atom; longer and non-collinear orders weren't tried, and the real crystal's may differ", "in our DFT code's spheres, which differ from VASP's, its magnetic atoms nearest the interface have 3.0 to 3.1 µB on Mn, against 4.1 µB on Mn at the bare face; inside the slab they have 3.9 µB on Mn", "MnPt's cells are counted as magnetic ones, and its slab's moments needn't cancel", "with spins started as in the bulk, the joined cell has 0.0 µB, and its parts 0.0"], "moments_of_the_structures_atoms_bohr_magnetons": [-0.0, -0.0, -0.0, -0.0, 0.0, -0.0, 0.0, 0.0, 0.01, 0.0, -0.01, 0.01, -0.01, -0.01, -0.02, -0.02, 0.01, -0.01, 0.0, 0.0, -0.0, 0.0, -0.01, 0.01, -0.04, -0.05, -0.08, -0.07, 0.05, -0.04, 0.0, 0.0, 0.0, 0.0, -0.0, 0.0, -0.0, -0.0, -0.01, -0.0, 0.01, -0.01, 0.01, 0.01, 0.02, 0.02, -0.01, 0.01, -0.0, -0.0, 0.0, -0.0, 0.01, -0.01, 0.04, 0.05, 0.08, 0.07, -0.05, 0.04, 4.07, 0.0, -4.07, -0.0, 3.97, -0.0, -3.97, 0.0, 3.92, 0.0, -3.92, -0.0, 3.9, -0.0, -3.9, 0.0, 3.89, 0.01, -3.89, -0.01, 3.08, 0.01, -3.08, -0.01, 4.07, 0.0, -4.07, -0.0, 3.97, -0.0, -3.97, 0.0, 3.92, 0.0, -3.92, -0.0, 3.9, -0.0, -3.9, 0.0, 3.9, 0.01, -3.9, -0.01, 3.04, -0.01, -3.04, 0.01], "structure": {"cell_A": [[0.0, 5.474, 0.0], [-8.94, 0.0, 0.0], [0.0, 0.0, 38.4]], "symbols": "O O Ir Ir O O O O Ir Ir O O O O Ir Ir O O O O Ir Ir O O O O Ir Ir O O O O Ir Ir O O O O Ir Ir O O O O Ir Ir O O O O Ir Ir O O O O Ir Ir O O Mn Pt Mn Pt Mn Pt Mn Pt Mn Pt Mn Pt Mn Pt Mn Pt Mn Pt Mn Pt Mn Pt Mn Pt Mn Pt Mn Pt Mn Pt Mn Pt Mn Pt Mn Pt Mn Pt Mn Pt Mn Pt Mn Pt Mn Pt Mn Pt", "substrate_atoms": 60, "positions_from_the_learned_potential_A": [[-3.1, 0.69, 6.6], [-3.61, 3.43, 6.6], [-4.36, 1.89, 7.4], [-2.35, 4.62, 7.4], [-1.37, 2.98, 8.16], [-0.87, 0.24, 8.16], [-3.06, 4.37, 9.2], [-3.64, 1.63, 9.2], [-4.49, 0.0, 9.96], [-2.22, 2.74, 9.96], [-1.39, 1.12, 10.76], [-0.85, 3.85, 10.76], [-3.09, 2.52, 11.75], [-3.62, 5.26, 11.75], [-4.47, 3.65, 12.55], [-2.24, 0.91, 12.55], [-1.39, 4.76, 13.35], [-0.85, 2.02, 13.34], [-3.08, 0.71, 14.35], [-3.62, 3.44, 14.34], [-4.47, 1.82, 15.14], [-2.23, 4.57, 15.14], [-1.4, 2.94, 15.89], [-0.84, 0.21, 15.91], [-3.09, 4.36, 16.94], [-3.62, 1.62, 16.94], [-4.43, 0.03, 17.79], [-2.28, 2.75, 17.74], [-1.35, 1.2, 18.5], [-0.89, 3.91, 18.48], [-7.57, 0.69, 6.6], [-8.08, 3.43, 6.6], [-8.83, 1.89, 7.4], [-6.82, 4.62, 7.4], [-5.84, 2.98, 8.16], [-5.34, 0.24, 8.16], [-7.53, 4.37, 9.2], [-8.11, 1.63, 9.2], [-0.02, 0.0, 9.96], [-6.69, 2.74, 9.96], [-5.86, 1.12, 10.76], [-5.32, 3.85, 10.76], [-7.56, 2.52, 11.75], [-8.09, 5.26, 11.75], [0.0, 3.65, 12.55], [-6.71, 0.91, 12.55], [-5.86, 4.76, 13.35], [-5.32, 2.02, 13.34], [-7.55, 0.71, 14.35], [-8.09, 3.44, 14.34], [-0.0, 1.82, 15.14], [-6.7, 4.57, 15.14], [-5.87, 2.95, 15.88], [-5.31, 0.21, 15.91], [-7.56, 4.36, 16.94], [-8.1, 1.62, 16.94], [-8.9, 0.03, 17.79], [-6.75, 2.75, 17.74], [-5.82, 1.2, 18.5], [-5.36, 3.91, 18.48], [-1.56, 1.15, 31.8], [-8.26, 5.25, 31.8], [-6.03, 1.15, 31.8], [-8.26, 2.52, 31.8], [-7.7, 1.15, 29.49], [-1.0, 2.52, 29.49], [-3.23, 1.15, 29.49], [-1.0, 5.25, 29.49], [-4.91, 1.15, 27.18], [-2.67, 5.25, 27.18], [-0.44, 1.15, 27.18], [-2.67, 2.52, 27.18], [-2.11, 1.15, 24.87], [-8.82, 5.25, 24.87], [-6.58, 1.15, 24.87], [-8.82, 2.52, 24.87], [-8.26, 1.15, 22.56], [-1.56, 2.52, 22.56], [-3.79, 1.15, 22.56], [-1.56, 5.25, 22.56], [-5.47, 1.15, 20.25], [-3.23, 5.25, 20.25], [-1.0, 1.15, 20.25], [-7.7, 5.25, 20.25], [-6.03, 3.89, 31.8], [-3.79, 2.52, 31.8], [-1.56, 3.89, 31.8], [-3.79, 5.25, 31.8], [-3.23, 3.89, 29.49], [-5.47, 5.25, 29.49], [-7.7, 3.89, 29.49], [-5.47, 2.52, 29.49], [-0.44, 3.89, 27.18], [-7.14, 2.52, 27.18], [-4.91, 3.89, 27.18], [-7.14, 5.25, 27.18], [-6.58, 3.89, 24.87], [-4.35, 2.52, 24.87], [-2.11, 3.89, 24.87], [-4.35, 5.25, 24.87], [-3.79, 3.89, 22.56], [-6.03, 5.25, 22.56], [-8.26, 3.89, 22.56], [-6.03, 2.52, 22.56], [-1.0, 3.89, 20.25], [-7.7, 2.52, 20.25], [-5.47, 3.89, 20.25], [-3.23, 2.52, 20.25]], "relaxed_positions_A": [[-3.1, 0.69, 6.6], [-3.61, 3.43, 6.6], [-4.36, 1.89, 7.4], [-2.35, 4.62, 7.4], [-1.37, 2.98, 8.16], [-0.87, 0.24, 8.16], [-3.06, 4.37, 9.2], [-3.64, 1.63, 9.2], [-4.49, 0.0, 9.96], [-2.22, 2.74, 9.96], [-1.39, 1.12, 10.76], [-0.85, 3.85, 10.76], [-3.09, 2.52, 11.75], [-3.62, 5.26, 11.75], [-4.47, 3.65, 12.55], [-2.24, 0.91, 12.55], [-1.39, 4.76, 13.34], [-0.85, 2.03, 13.34], [-3.08, 0.7, 14.34], [-3.63, 3.44, 14.34], [-4.47, 1.82, 15.13], [-2.24, 4.56, 15.13], [-1.4, 2.93, 15.88], [-0.83, 0.19, 15.88], [-3.09, 4.35, 16.93], [-3.61, 1.61, 16.93], [-4.44, 0.01, 17.75], [-2.26, 2.75, 17.73], [-1.34, 1.18, 18.46], [-0.88, 3.91, 18.47], [-7.57, 0.69, 6.6], [-8.08, 3.43, 6.6], [-8.83, 1.89, 7.4], [-6.82, 4.62, 7.4], [-5.84, 2.98, 8.16], [-5.34, 0.24, 8.16], [-7.53, 4.37, 9.2], [-8.11, 1.63, 9.2], [-0.02, 0.0, 9.96], [-6.69, 2.74, 9.96], [-5.86, 1.12, 10.76], [-5.32, 3.85, 10.76], [-7.56, 2.52, 11.75], [-8.09, 5.26, 11.75], [0.0, 3.65, 12.55], [-6.71, 0.91, 12.55], [-5.86, 4.76, 13.34], [-5.32, 2.03, 13.34], [-7.55, 0.7, 14.34], [-8.1, 3.44, 14.34], [0.0, 1.82, 15.13], [-6.71, 4.56, 15.13], [-5.87, 2.93, 15.88], [-5.3, 0.19, 15.88], [-7.56, 4.35, 16.93], [-8.09, 1.61, 16.93], [-8.91, 0.01, 17.75], [-6.73, 2.75, 17.73], [-5.81, 1.18, 18.46], [-5.35, 3.91, 18.47], [-1.64, 1.32, 31.71], [-8.35, 5.42, 31.71], [-6.11, 1.32, 31.71], [-8.35, 2.69, 31.71], [-7.79, 1.32, 29.39], [-1.08, 2.69, 29.39], [-3.32, 1.32, 29.39], [-1.08, 5.42, 29.39], [-4.99, 1.32, 27.08], [-2.76, 5.42, 27.08], [-0.52, 1.32, 27.08], [-2.76, 2.69, 27.08], [-2.19, 1.32, 24.82], [-8.89, 5.43, 24.8], [-6.66, 1.32, 24.82], [-8.89, 2.69, 24.81], [-8.34, 1.33, 22.52], [-1.62, 2.69, 22.56], [-3.87, 1.33, 22.52], [-1.64, 5.43, 22.54], [-5.58, 1.32, 20.29], [-3.34, 5.44, 20.26], [-1.11, 1.32, 20.29], [-7.81, 5.44, 20.26], [-6.11, 4.06, 31.71], [-3.88, 2.69, 31.71], [-1.64, 4.06, 31.71], [-3.88, 5.42, 31.71], [-3.32, 4.06, 29.39], [-5.55, 5.42, 29.39], [-7.79, 4.06, 29.39], [-5.55, 2.69, 29.39], [-0.52, 4.06, 27.08], [-7.23, 2.69, 27.08], [-4.99, 4.06, 27.08], [-7.23, 5.42, 27.08], [-6.66, 4.06, 24.83], [-4.42, 2.69, 24.81], [-2.19, 4.06, 24.83], [-4.42, 5.43, 24.8], [-3.86, 4.06, 22.52], [-6.11, 5.43, 22.54], [-8.33, 4.06, 22.52], [-6.09, 2.69, 22.56], [-1.08, 4.06, 20.29], [-7.75, 2.71, 20.27], [-5.55, 4.06, 20.29], [-3.28, 2.71, 20.27]], "largest_force_eV_per_A": 0.058}, "run_times": ["structure search with the learned potential PET-MAD and D3 (108 atoms): 222 s on 16 vCPUs (AMD EPYC).", "r²SCAN+rVV10 relaxation of a slab in our DFT code, 3 runs (48 to 108 atoms): 76 to 1,784 s each on 16 vCPUs (AMD EPYC).", "r²SCAN+rVV10 single point of a slab in our DFT code (108 atoms): 1,162 s on 60 vCPUs (Intel Xeon).", "r²SCAN+rVV10 single point of a slab in our DFT code, 2 runs (48 to 60 atoms): 40 to 111 s each on 16 vCPUs (AMD EPYC)."]}